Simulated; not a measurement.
{"formula": "HfRh6In5", "space_group": "Cmmm", "property": "electric field gradients and quadrupole couplings", "method": {"name": "r²SCAN", "program": "dft", "known_error": "In our tests on 74 crystals, 83 quadrupole couplings of various elements lay typically 10% from the measured ones, and within 25% four times in five, though small ones can be far off."}, "notes": ["The gradients are for atoms at rest. Vzz is the tensor's principal value of largest size. A coupling is the size of eQVzz/h, for the isotope's tabulated quadrupole moment Q (Stone, IAEA, INDC(NDS)-0833, 2021). A site's number counts its element's sites in the structure's order.", "Spin–orbit coupling is left out, which can move the gradients at and beside Hf and In. In our tests it moved some heavy elements' by next to nothing, and Bi's in Bi₂Se₃ by over half."], "caution": "Some of these results are doubtful; see the notes after them.", "values": {"sites": {"Hf": {"Vzz_1e21_V_per_m2": -1.55, "asymmetry": 0.35, "isotope": "177Hf", "quadrupole_coupling_size_MHz": 127, "highest_NQR_line_MHz": 26.8}, "Rh1": {"Vzz_1e21_V_per_m2": -2.89, "asymmetry": 0.01}, "Rh2": {"Vzz_1e21_V_per_m2": 3.2, "asymmetry": 0.31}, "In1": {"Vzz_1e21_V_per_m2": -5.26, "asymmetry": 0.52, "Vzz_axis": "along c", "isotope": "115In", "quadrupole_coupling_size_MHz": 98.3, "highest_NQR_line_MHz": 16.0}, "In2": {"Vzz_1e21_V_per_m2": 0.39, "asymmetry": 0.41, "Vzz_axis": "along b", "isotope": "115In", "quadrupole_coupling_size_MHz": 7.22, "highest_NQR_line_MHz": 1.19}, "In3": {"Vzz_1e21_V_per_m2": -2.57, "asymmetry": 0.41, "Vzz_axis": "along c", "isotope": "115In", "quadrupole_coupling_size_MHz": 47.9, "highest_NQR_line_MHz": 7.87}}}, "structure": {"cell": {"a": 4.407, "b": 13.236, "c": 6.799}, "sites": [["Hf", "2a", 0, 0, 0], ["Rh", "4l", 0, 0.5, 0.2464], ["Rh", "8n", 0, 0.1657, 0.2484], ["In", "2d", 0, 0, 0.5], ["In", "4i", 0, 0.3334, 0], ["In", "4j", 0, 0.3345, 0.5]], "relaxed_in": "r²SCAN", "starting_structure": "a calculated one from the Alexandria database"}, "ground_state": {"method": "r²SCAN", "program": "dft", "energy_above_hull_meV_per_atom": 0, "magnetic_order": "none"}, "notes_on_the_results": {"notes": ["At In2, a coarser mesh of k-points changes the gradient by 13%.", "By Löwdin's projections, In1's p orbital along the axis of Vzz holds 0.80 electrons, and the two across it 0.68 each on average; In2's p orbital along the axis of Vzz holds 0.74 electrons, and the two across it 0.73 each on average; In3's p orbital along the axis of Vzz holds 0.74 electrons, and the two across it 0.70 each on average. These counts move charge from anions to cations, so they compare only between sites with like neighbours, and to about 0.03 electron. In our tests an imbalance of under 0.2 electron followed the gradient poorly.", "At Hf, Rh1 and Rh2, a coarser mesh of k-points may change the gradient by up to a quarter, or by 0.04 × 10²¹ V/m² where it is small."]}, "run_times": {"this_property": ["r²SCAN single point with electric field gradients (12 atoms, 900 k-points): 18 s on 16 vCPUs (AMD EPYC).", "r²SCAN single point with electric field gradients (12 atoms, 432 k-points): 35 s on 4 vCPUs (AMD EPYC).", "r²SCAN single point (12 atoms, 432 k-points): 49 s on 4 vCPUs (AMD EPYC).", "Together these used 10 vCPU-minutes."]}}